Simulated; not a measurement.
{"formula": "ZrCo6Zn5", "space_group": "Cmmm", "property": "altermagnetism and spin splitting", "method": {"name": "r²SCAN", "program": "dft", "known_error": "Its classing of a given order agreed with a second analysis for all 137 antiferromagnets in our tests, so it is as sure as the calculated order and structure."}, "notes": ["The remaining notes are on the crystal's structure and ground state.", "r²SCAN puts the magnetic metals Cr, Fe and Co too low in energy beside many of their compounds, so one that has been made can seem unstable, most of all where that element is among its competing phases.", "r²SCAN can give a metal moments that are too large, or that the real one lacks, and can choose the wrong order."], "structure": {"cell": {"a": 4.169, "b": 12.508, "c": 5.832}, "sites": [["Zr", "2a", 0, 0, 0], ["Co", "4l", 0, 0.5, 0.2611], ["Co", "8n", 0, 0.1741, 0.2586], ["Zn", "2d", 0, 0, 0.5], ["Zn", "4i", 0, 0.3357, 0], ["Zn", "4j", 0, 0.3398, 0.5]], "relaxed_in": "r²SCAN", "starting_structure": "a guess, made by putting other elements into a known structure and scaling its cell"}, "values": {"is_altermagnet": false, "largest_spin_moment_within_a_sphere_μB": 1.49, "best_other_order_less_best_altermagnet_meV_per_magnetic_atom": -31}, "ground_state": {"method": "r²SCAN", "program": "dft", "energy_above_hull_meV_per_atom": 147, "magnetic_order": "antiferromagnetic"}, "notes_on_the_results": {"notes": ["In the calculated order, spins are opposed in all of the Co1–Co1 pairs at 2.79 Å and in all of the Co2–Co2 pairs at 2.82 Å. An element's sites are numbered as they come in the structure. The real crystal's pattern can be another.", "It isn't an altermagnet, since a translation takes one spin's atoms to the other's, which makes the two spins' bands the same at every k-point. Of the orders that were searched, the best altermagnet lies 31 meV per Co higher. That compares the best order of each sort on the structure and k-points of the search's rougher runs, and so leaves out what each gains by relaxing."]}}